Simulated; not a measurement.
{"material": "Pt₃Pb on InP(001)", "family": "metallic compounds on III–V and II–VI semiconductors", "design": {"semiconductor": "InP", "face": "(001)", "contact": "Pt3Pb"}, "name": "Pt₃Pb on InP(001)", "semiconductor": "InP", "semiconductor_face": "(001)", "contact": "Pt3Pb", "contact_structure": "relaxed from COD 1523554", "contact_space_group": "Pm-3m", "spin": "none, so any magnetic order is left out", "terminating_element": null, "segregated_element": null, "method": "Periodic cells of alternating semiconductor and contact, each with two interfaces and its own orientation of the contact, which takes the strain. The learned potential PET-MAD chose each cell's endings and arrangement. Our DFT code then relaxed all but the semiconductor's middle in r²SCAN (PAW, 480 eV). A barrier joins r²SCAN's Fermi level to the bulk's HSE06 band edges through the electrostatic potential in that middle, with spin–orbit coupling in the valence edge. It and the interface energy are means of the cell's two interfaces. The interface energy is against the bulk semiconductor and the strained contact, whose strain energy is the learned potential's, at the chemical potentials given, which are in the middle of any range that is left free, and against the pure element for any added atoms. That with no reservoir has each cell at the potentials that favour it least, of those that the two crystals allow. A relaxation has settled once its forces are under 0.12 eV/Å and the next step promises under 0.03 eV, or once they are under 0.35 eV/Å and two steps have gained under 0.03 eV.", "check_against_measurements": {"summary": "This method failed its comparison with measurements on such contacts. Against 47 published barriers of cleanly laid contacts on III–V crystals, nearly all pure metals and two on an antimony-covered face, it was 0.30 eV off (root mean square), and 0.19 eV too low on average. The difference between two contacts on one crystal was 0.22 eV off, which is worse than the 0.17 eV of predicting none, though the difference between two semiconductors under one metal did beat that. These compounds, the ordered alloys and interface energies are unchecked. So these values are this method's, and aren't known to be a real contact's.", "properties": {}}, "notes": ["every interface is clean and at 0 K; the search lets the outer 3 to 4 Å of each crystal mix, which for a reactive metal can take up most or all of the contact, as that may be only 11 Å thick", "the search is short and can miss the lowest arrangement, and the barriers have no image lowering or band bending", "the k-mesh is shifted to leave out the zone's centre, so states at a band's very edge aren't sampled; a negative barrier means that the Fermi level lies in the band, and its size is rough", "VASP supplied the band edges' small steps from the k-mesh to the true extrema, and the spin–orbit shift"], "caution": "Some of these results are doubtful; see the notes after them.", "electron_barrier_eV": 0.43, "hole_barrier_eV": 0.91, "hse06_band_gap_eV": 1.34, "interface_energy_J_per_m2": -0.71, "interface_energy_with_no_reservoir_J_per_m2": -0.43, "values_are": "means over the cells", "cells_without_a_result": 0, "barrier_standard_error_eV": 0.1, "barrier_standard_error_is": "from the 0.14 eV by which such a contact's cells usually scatter", "chemical_potentials_against_the_elements_eV": {"In": -0.38, "P": -0.38, "Pt": -0.08, "Pb": -0.24}, "cells": [{"contact_face": "(100)", "contact_strains_percent": [2.0, 2.0], "area_angstrom2": 69.7, "formula": "In32P36Pb12Pt46", "electron_barrier_eV": 0.4, "hole_barrier_eV": 0.94, "interface_energy_J_per_m2": -0.83, "k_mesh": [4, 4, 1], "largest_force_eV_per_angstrom": 0.102, "relaxation_settled": true, "thickest_mixed_layer_angstrom": 1.2, "contact_atoms": 58, "contact_atoms_over_3.6_angstrom_from_the_semiconductors": 28, "structure_from_the_learned_potential": {"lattice_angstrom": [[8.349, 0.0, 0.0], [0.0, 8.349, 0.0], [-1.792, -2.392, 39.428]], "species": ["Pt", "Pt", "Pt", "Pt", "Pb", "Pb", "Pb", "Pb", "P", "P", "P", "P", "Pt", "Pt", "Pt", "Pt", "Pt", "Pt", "Pt", "Pt", "Pt", "In", "In", "In", "In", "P", "P", "P", "P", "In", "In", "In", "In", "P", "P", "P", "P", "In", "In", "In", "In", "P", "P", "P", "P", "In", "In", "In", "In", "P", "P", "P", "P", "In", "In", "In", "In", "P", "P", "P", "P", "In", "In", "In", "In", "P", "P", "P", "P", "In", "In", "In", "In", "P", "P", "P", "P", "In", "In", "In", "In", "Pt", "Pt", "Pt", "Pt", "Pt", "Pt", "Pt", "Pt", "Pt", "P", "P", "P", "P", "Pb", "Pb", "Pb", "Pb", "Pt", "Pt", "Pt", "Pt", "Pt", "Pt", "Pt", "Pt", "Pt", "Pt", "Pt", "Pt", "Pt", "Pb", "Pt", "Pb", "Pt", "Pb", "Pt", "Pb", "Pt", "Pt", "Pt", "Pt", "Pt", "Pt", "Pt", "Pt"], "cartesian_positions_angstrom": [[3.833, 8.289, -15.798], [3.833, 4.196, -15.793], [8.077, 4.17, -15.764], [8.075, 8.314, -15.763], [5.96, 2.071, -15.635], [1.767, 2.071, -15.546], [5.961, 6.246, -15.531], [1.773, 6.247, -15.455], [3.886, 0.023, -13.492], [3.889, 4.123, -13.486], [8.022, 4.107, -13.452], [8.023, 0.04, -13.451], [5.846, 2.074, -12.823], [5.951, 7.713, -12.781], [3.165, 2.072, -12.791], [5.952, 4.779, -12.77], [0.21, 2.075, -12.493], [1.775, 4.369, -12.427], [1.774, 8.126, -12.425], [3.706, 6.248, -12.399], [8.227, 6.248, -12.344], [6.161, 6.256, -10.463], [1.893, 2.078, -10.379], [1.868, 6.248, -10.379], [6.644, 2.082, -10.359], [6.283, 8.332, -8.9], [6.286, 4.182, -8.898], [2.074, 8.339, -8.852], [2.076, 4.166, -8.848], [4.188, 4.166, -7.401], [4.185, 8.357, -7.403], [-0.005, 4.187, -7.363], [-0.006, 8.335, -7.366], [4.182, 6.261, -5.926], [4.178, 2.086, -5.914], [0.0, 6.261, -5.89], [-0.006, 2.085, -5.908], [6.262, 2.087, -4.428], [6.262, 6.262, -4.428], [2.087, 2.087, -4.428], [2.087, 6.262, -4.428], [6.262, 4.174, -2.952], [6.262, 0.0, -2.952], [2.087, 4.174, -2.952], [2.087, 0.0, -2.952], [0.0, 8.349, -1.476], [0.0, 4.174, -1.476], [4.174, 8.349, -1.476], [4.174, 4.174, -1.476], [0.0, 2.087, 0.0], [0.0, 6.262, 0.0], [4.174, 2.087, 0.0], [4.174, 6.262, 0.0], [2.087, 6.262, 1.476], [2.087, 2.087, 1.476], [6.262, 6.262, 1.476], [6.262, 2.087, 1.476], [2.087, 0.0, 2.952], [2.087, 4.174, 2.952], [6.262, 0.0, 2.952], [6.262, 4.174, 2.952], [4.174, 4.174, 4.428], [4.174, 8.349, 4.428], [0.0, 4.174, 4.428], [0.0, 0.0, 4.428], [4.175, 6.254, 5.909], [4.176, 2.09, 5.916], [-0.0, 6.261, 5.89], [0.001, 2.092, 5.926], [6.255, 2.098, 7.402], [6.275, 6.258, 7.365], [2.095, 2.098, 7.402], [2.073, 6.26, 7.363], [2.08, 8.336, 8.853], [6.262, 8.335, 8.853], [2.069, 4.197, 8.893], [6.268, 4.195, 8.897], [4.165, 4.551, 10.359], [4.17, 8.145, 10.376], [8.342, 8.132, 10.393], [8.342, 4.107, 10.46], [8.341, 6.142, 12.358], [1.878, 8.026, 12.434], [6.457, 8.027, 12.443], [8.34, 1.595, 12.435], [4.166, 6.461, 12.486], [1.456, 3.853, 12.772], [6.891, 3.855, 12.783], [4.166, 1.07, 12.786], [4.171, 3.752, 12.826], [2.138, 5.92, 13.45], [6.192, 5.919, 13.452], [2.124, 1.798, 13.495], [6.205, 1.803, 13.498], [8.337, 8.025, 15.433], [8.341, 3.863, 15.532], [4.163, 8.018, 15.536], [4.163, 3.862, 15.632], [6.262, 5.979, 15.763], [2.06, 5.98, 15.761], [2.034, 1.738, 15.798], [6.288, 1.737, 15.8], [8.338, 5.959, 17.7], [2.071, 3.861, 17.706], [8.337, 1.749, 17.724], [2.063, 8.021, 17.714], [4.162, 5.953, 17.707], [6.258, 3.862, 17.706], [4.162, 1.749, 17.703], [6.262, 8.021, 17.718], [2.077, 5.938, 19.711], [8.334, 3.856, 19.7], [2.078, 1.765, 19.713], [8.338, 8.025, 19.72], [6.244, 5.938, 19.712], [4.165, 3.85, 19.711], [6.243, 1.766, 19.714], [4.158, 8.029, 19.72], [8.329, 5.924, 21.709], [2.062, 3.851, 21.706], [8.33, 1.783, 21.708], [2.061, 8.027, 21.727], [4.169, 5.929, 21.722], [6.263, 3.852, 21.727], [4.168, 1.776, 21.726], [6.256, 8.026, 21.722]]}, "structure_relaxed_in_r2scan": {"lattice_angstrom": [[8.349, 0.0, 0.0], [0.0, 8.349, 0.0], [-1.82, -2.389, 39.341]], "species": ["Pt", "Pt", "Pt", "Pt", "Pb", "Pb", "Pb", "Pb", "P", "P", "P", "P", "Pt", "Pt", "Pt", "Pt", "Pt", "Pt", "Pt", "Pt", "Pt", "In", "In", "In", "In", "P", "P", "P", "P", "In", "In", "In", "In", "P", "P", "P", "P", "In", "In", "In", "In", "P", "P", "P", "P", "In", "In", "In", "In", "P", "P", "P", "P", "In", "In", "In", "In", "P", "P", "P", "P", "In", "In", "In", "In", "P", "P", "P", "P", "In", "In", "In", "In", "P", "P", "P", "P", "In", "In", "In", "In", "Pt", "Pt", "Pt", "Pt", "Pt", "Pt", "Pt", "Pt", "Pt", "P", "P", "P", "P", "Pb", "Pb", "Pb", "Pb", "Pt", "Pt", "Pt", "Pt", "Pt", "Pt", "Pt", "Pt", "Pt", "Pt", "Pt", "Pt", "Pt", "Pb", "Pt", "Pb", "Pt", "Pb", "Pt", "Pb", "Pt", "Pt", "Pt", "Pt", "Pt", "Pt", "Pt", "Pt"], "cartesian_positions_angstrom": [[3.852, 8.325, -15.721], [3.855, 4.184, -15.72], [8.105, 4.224, -15.77], [8.11, 8.287, -15.773], [6.015, 2.082, -15.652], [1.775, 2.081, -15.485], [5.971, 6.252, -15.502], [1.826, 6.255, -15.427], [3.961, 0.102, -13.411], [3.961, 4.059, -13.409], [8.084, 4.082, -13.48], [8.084, 0.078, -13.484], [5.786, 2.08, -12.814], [6.024, 7.716, -12.824], [3.103, 2.081, -12.725], [6.025, 4.793, -12.82], [0.176, 2.079, -12.489], [1.818, 4.495, -12.508], [1.819, 8.014, -12.511], [3.823, 6.255, -12.273], [8.206, 6.256, -12.26], [6.114, 6.26, -10.449], [1.719, 2.087, -10.299], [1.864, 6.26, -10.35], [6.856, 2.086, -10.33], [6.242, 8.341, -8.922], [6.243, 4.179, -8.921], [2.074, 8.337, -8.842], [2.075, 4.184, -8.841], [4.182, 4.169, -7.398], [4.181, 8.353, -7.399], [-0.035, 4.2, -7.386], [-0.035, 8.323, -7.387], [4.18, 6.262, -5.912], [4.176, 2.087, -5.913], [-0.006, 6.261, -5.889], [-0.014, 2.087, -5.924], [6.262, 2.087, -4.428], [6.262, 6.262, -4.428], [2.087, 2.087, -4.428], [2.087, 6.262, -4.428], [6.262, 4.174, -2.952], [6.262, 0.0, -2.952], [2.087, 4.174, -2.952], [2.087, 0.0, -2.952], [0.0, 8.349, -1.476], [0.0, 4.174, -1.476], [4.174, 8.349, -1.476], [4.174, 4.174, -1.476], [0.0, 2.087, 0.0], [0.0, 6.262, 0.0], [4.174, 2.087, 0.0], [4.174, 6.262, 0.0], [2.087, 6.262, 1.476], [2.087, 2.087, 1.476], [6.262, 6.262, 1.476], [6.262, 2.087, 1.476], [2.087, 0.0, 2.952], [2.087, 4.174, 2.952], [6.262, 0.0, 2.952], [6.262, 4.174, 2.952], [4.174, 4.174, 4.428], [4.174, 8.349, 4.428], [0.0, 4.174, 4.428], [0.0, 0.0, 4.428], [4.173, 6.248, 5.926], [4.173, 2.088, 5.915], [-0.001, 6.256, 5.892], [-0.001, 2.093, 5.915], [6.256, 2.093, 7.403], [6.285, 6.227, 7.392], [2.09, 2.092, 7.403], [2.06, 6.227, 7.392], [2.074, 8.335, 8.851], [6.27, 8.336, 8.85], [2.078, 4.153, 8.927], [6.264, 4.154, 8.926], [4.171, 4.766, 10.34], [4.173, 7.983, 10.313], [8.346, 8.121, 10.36], [8.345, 4.024, 10.455], [8.341, 6.113, 12.271], [1.753, 8.072, 12.524], [6.576, 8.07, 12.517], [8.339, 1.725, 12.288], [4.164, 6.436, 12.501], [1.45, 3.927, 12.831], [6.879, 3.929, 12.825], [4.166, 1.014, 12.745], [4.165, 3.696, 12.826], [2.164, 5.984, 13.494], [6.166, 5.984, 13.492], [2.184, 1.865, 13.428], [6.15, 1.865, 13.424], [8.339, 8.065, 15.449], [8.34, 3.862, 15.518], [4.164, 8.015, 15.497], [4.166, 3.905, 15.666], [6.31, 6.0, 15.783], [2.019, 6.005, 15.786], [2.058, 1.736, 15.738], [6.27, 1.741, 15.734], [8.338, 5.975, 17.759], [2.045, 3.869, 17.683], [8.339, 1.76, 17.702], [2.063, 8.055, 17.729], [4.159, 5.997, 17.701], [6.289, 3.869, 17.684], [4.16, 1.756, 17.678], [6.258, 8.054, 17.711], [2.107, 5.948, 19.701], [8.341, 3.865, 19.679], [2.091, 1.789, 19.679], [8.342, 8.045, 19.685], [6.217, 5.966, 19.679], [4.163, 3.865, 19.637], [6.234, 1.771, 19.656], [4.16, 8.048, 19.715], [8.348, 5.938, 21.635], [2.063, 3.863, 21.66], [8.347, 1.798, 21.639], [2.057, 8.042, 21.674], [4.16, 5.907, 21.68], [6.261, 3.862, 21.604], [4.16, 1.818, 21.664], [6.28, 8.042, 21.651]]}}, {"contact_face": "(100)", "contact_strains_percent": [2.0, 2.0], "area_angstrom2": 87.1, "formula": "In40P47Pb16Pt56", "electron_barrier_eV": 0.46, "hole_barrier_eV": 0.88, "interface_energy_J_per_m2": -0.59, "k_mesh": [4, 4, 1], "largest_force_eV_per_angstrom": 0.067, "relaxation_settled": true, "thickest_mixed_layer_angstrom": 2.0, "contact_atoms": 72, "contact_atoms_over_3.6_angstrom_from_the_semiconductors": 32, "structure_from_the_learned_potential": {"lattice_angstrom": [[4.174, 8.349, 0.0], [-8.349, 4.174, 0.0], [-0.935, -1.25, 39.743]], "species": ["Pt", "Pt", "Pt", "Pt", "Pt", "Pb", "Pb", "Pb", "Pb", "Pb", "P", "Pb", "P", "P", "P", "Pt", "Pt", "Pt", "Pt", "Pt", "Pt", "Pt", "Pt", "Pt", "Pt", "P", "Pt", "In", "In", "In", "In", "In", "P", "P", "P", "P", "P", "In", "In", "In", "In", "In", "P", "P", "P", "P", "P", "In", "In", "In", "In", "In", "P", "P", "P", "P", "P", "In", "In", "In", "In", "In", "P", "P", "P", "P", "P", "In", "In", "In", "In", "In", "P", "P", "P", "P", "P", "In", "In", "In", "In", "In", "P", "P", "P", "P", "P", "In", "In", "In", "In", "In", "P", "P", "P", "P", "P", "In", "In", "In", "In", "In", "P", "Pt", "Pt", "Pt", "Pt", "Pt", "Pt", "Pt", "Pt", "Pt", "Pt", "P", "P", "P", "P", "P", "P", "Pb", "Pb", "Pb", "Pb", "Pb", "Pt", "Pt", "Pt", "Pt", "Pt", "Pt", "Pt", "Pt", "Pt", "Pt", "Pt", "Pt", "Pt", "Pt", "Pt", "Pt", "Pb", "Pt", "Pb", "Pt", "Pb", "Pt", "Pb", "Pt", "Pb", "Pt", "Pt", "Pt", "Pt", "Pt", "Pt", "Pt", "Pt", "Pt", "Pt"], "cartesian_positions_angstrom": [[-5.598, 6.867, -16.421], [-3.158, 3.576, -15.948], [-2.26, 9.387, -15.912], [0.195, 5.994, -15.898], [3.543, 8.525, -15.855], [-0.266, 3.094, -15.749], [0.615, 8.917, -15.675], [-2.754, 6.458, -15.731], [-6.089, 3.89, -15.693], [-5.228, 9.815, -15.618], [-3.146, 3.581, -13.673], [-5.812, 6.75, -13.78], [0.018, 5.932, -13.621], [-2.386, 9.329, -13.621], [3.647, 8.497, -13.513], [-2.462, 1.495, -12.928], [-1.878, 7.193, -12.899], [1.735, 7.211, -12.674], [-0.788, 10.72, -12.621], [-6.72, 4.253, -12.66], [-1.358, 4.478, -12.474], [-4.12, 10.347, -12.478], [0.082, 2.259, -12.362], [1.384, 4.594, -12.241], [-4.132, 5.104, -12.282], [-0.116, 8.533, -11.969], [-4.352, 7.807, -11.746], [-6.229, 6.212, -10.512], [-2.485, 6.235, -10.377], [-2.384, 10.455, -10.376], [-1.7, 2.101, -10.353], [2.553, 6.149, -10.274], [2.16, 8.331, -8.905], [-2.108, 8.337, -8.895], [-2.109, 4.169, -8.876], [-6.302, 4.187, -8.878], [-6.256, 8.269, -8.82], [0.018, 8.355, -7.47], [-4.211, 4.128, -7.398], [-4.163, 8.321, -7.343], [0.007, 0.027, -7.338], [-0.005, 4.226, -7.378], [-4.172, 2.054, -5.921], [-4.17, 6.215, -5.901], [-4.172, 10.435, -5.897], [-0.004, 2.124, -5.898], [0.0, 6.306, -5.918], [2.087, 6.262, -4.428], [-2.087, 2.087, -4.428], [-2.087, 6.262, -4.428], [-2.087, 10.436, -4.428], [-6.262, 6.262, -4.428], [2.087, 8.349, -2.952], [-2.087, 4.174, -2.952], [-2.087, 8.349, -2.952], [-6.262, 4.174, -2.952], [2.087, 4.174, -2.952], [-4.174, 8.349, -1.476], [0.0, 0.0, -1.476], [0.0, 4.174, -1.476], [0.0, 8.349, -1.476], [-4.174, 4.174, -1.476], [-4.174, 10.436, 0.0], [0.0, 2.087, 0.0], [0.0, 6.262, 0.0], [-4.174, 2.087, 0.0], [-4.174, 6.262, 0.0], [-2.087, 6.262, 1.476], [-2.087, 10.436, 1.476], [-6.262, 6.262, 1.476], [2.087, 6.262, 1.476], [-2.087, 2.087, 1.476], [-2.087, 8.349, 2.952], [-6.262, 4.174, 2.952], [2.087, 4.174, 2.952], [2.087, 8.349, 2.952], [-2.087, 4.174, 2.952], [0.0, 4.174, 4.428], [0.0, 8.349, 4.428], [-4.174, 4.174, 4.428], [-4.174, 8.349, 4.428], [0.0, 0.0, 4.428], [0.01, 6.26, 5.898], [-4.133, 2.084, 5.92], [-4.215, 6.259, 5.887], [-4.125, 10.438, 5.908], [-0.056, 2.089, 5.927], [-6.31, 6.268, 7.359], [2.123, 6.292, 7.348], [-2.103, 2.078, 7.497], [-2.116, 6.255, 7.323], [-2.027, 10.423, 7.394], [-6.216, 8.363, 8.806], [-2.069, 8.307, 8.848], [-6.253, 4.185, 8.857], [-2.195, 4.239, 8.901], [2.062, 8.3, 8.937], [-0.006, 4.553, 10.168], [-4.133, 12.132, 10.328], [-4.133, 8.343, 10.385], [-0.079, 7.884, 10.438], [-4.28, 4.674, 10.449], [-1.794, 2.403, 11.93], [0.942, 6.008, 12.311], [-4.223, 10.339, 12.324], [-4.722, 6.494, 12.421], [-1.672, 9.317, 12.474], [-1.782, 6.616, 12.512], [0.616, 3.279, 12.538], [-6.048, 3.659, 12.653], [1.005, 8.887, 12.704], [-0.391, 0.773, 12.822], [-3.039, 4.184, 12.908], [-5.66, 8.608, 12.997], [-0.868, 4.795, 13.612], [-4.324, 2.378, 13.608], [2.492, 7.324, 13.653], [-6.617, 5.627, 13.668], [-3.162, 8.004, 13.691], [-0.304, 7.69, 15.639], [-2.855, 11.05, 15.645], [-1.187, 1.865, 15.672], [-3.684, 5.2, 15.676], [-6.12, 8.548, 15.729], [-0.68, 4.74, 15.873], [-4.093, 2.259, 15.888], [2.602, 7.243, 15.934], [-6.572, 5.676, 15.944], [-3.196, 8.091, 15.948], [-1.551, 9.368, 17.829], [-4.477, 9.781, 17.852], [0.092, 0.188, 17.833], [1.347, 8.948, 17.816], [-2.42, 3.533, 17.812], [-5.341, 3.935, 17.826], [-4.898, 6.868, 17.873], [0.485, 3.106, 17.868], [0.906, 6.023, 17.839], [-1.971, 6.423, 17.816], [-3.19, 8.14, 19.836], [-2.838, 11.032, 19.83], [2.563, 7.252, 19.848], [-1.164, 1.842, 19.844], [-4.048, 2.23, 19.816], [-3.668, 5.198, 19.833], [-6.59, 5.61, 19.882], [2.175, 4.367, 19.845], [-0.774, 4.799, 19.842], [-0.315, 7.683, 19.854], [-1.554, 9.344, 21.871], [-4.512, 9.79, 21.896], [-0.005, 0.112, 21.819], [1.325, 8.926, 21.896], [-2.411, 3.529, 21.859], [-5.277, 3.824, 21.754], [-4.799, 6.972, 21.792], [0.446, 3.203, 21.806], [0.927, 6.027, 21.919], [-1.976, 6.437, 21.89]]}, "structure_relaxed_in_r2scan": {"lattice_angstrom": [[4.174, 8.349, 0.0], [-8.349, 4.174, 0.0], [-0.957, -1.26, 39.697]], "species": ["Pt", "Pt", "Pt", "Pt", "Pt", "Pb", "Pb", "Pb", "Pb", "Pb", "P", "Pb", "P", "P", "P", "Pt", "Pt", "Pt", "Pt", "Pt", "Pt", "Pt", "Pt", "Pt", "Pt", "P", "Pt", "In", "In", "In", "In", "In", "P", "P", "P", "P", "P", "In", "In", "In", "In", "In", "P", "P", "P", "P", "P", "In", "In", "In", "In", "In", "P", "P", "P", "P", "P", "In", "In", "In", "In", "In", "P", "P", "P", "P", "P", "In", "In", "In", "In", "In", "P", "P", "P", "P", "P", "In", "In", "In", "In", "In", "P", "P", "P", "P", "P", "In", "In", "In", "In", "In", "P", "P", "P", "P", "P", "In", "In", "In", "In", "In", "P", "Pt", "Pt", "Pt", "Pt", "Pt", "Pt", "Pt", "Pt", "Pt", "Pt", "P", "P", "P", "P", "P", "P", "Pb", "Pb", "Pb", "Pb", "Pb", "Pt", "Pt", "Pt", "Pt", "Pt", "Pt", "Pt", "Pt", "Pt", "Pt", "Pt", "Pt", "Pt", "Pt", "Pt", "Pt", "Pb", "Pt", "Pb", "Pt", "Pb", "Pt", "Pb", "Pt", "Pb", "Pt", "Pt", "Pt", "Pt", "Pt", "Pt", "Pt", "Pt", "Pt", "Pt"], "cartesian_positions_angstrom": [[-5.611, 6.825, -16.344], [-3.16, 3.584, -15.94], [-2.286, 9.386, -15.963], [0.21, 5.949, -15.875], [3.598, 8.509, -15.883], [-0.255, 3.071, -15.729], [0.601, 8.9, -15.722], [-2.77, 6.446, -15.757], [-6.067, 3.889, -15.698], [-5.215, 9.797, -15.561], [-3.088, 3.553, -13.653], [-5.813, 6.719, -13.708], [0.03, 5.91, -13.596], [-2.398, 9.322, -13.673], [3.616, 8.428, -13.538], [-2.491, 1.411, -13.056], [-1.841, 7.208, -12.917], [1.753, 7.127, -12.668], [-0.807, 10.717, -12.697], [-6.732, 4.248, -12.75], [-1.357, 4.516, -12.405], [-4.102, 10.279, -12.457], [0.003, 2.205, -12.37], [1.36, 4.546, -12.186], [-4.111, 5.045, -12.271], [-0.088, 8.525, -12.037], [-4.339, 7.776, -11.708], [-6.27, 6.263, -10.502], [-2.517, 6.263, -10.362], [-2.408, 10.463, -10.387], [-1.745, 2.138, -10.382], [2.597, 6.128, -10.241], [2.14, 8.354, -8.94], [-2.076, 8.358, -8.894], [-2.112, 4.191, -8.878], [-6.29, 4.209, -8.913], [-6.269, 8.283, -8.768], [0.032, 8.362, -7.448], [-4.219, 4.145, -7.401], [-4.136, 8.333, -7.35], [-0.0, 0.036, -7.376], [-0.021, 4.229, -7.359], [-4.174, 2.072, -5.919], [-4.169, 6.231, -5.903], [-4.172, 10.452, -5.908], [-0.008, 2.117, -5.901], [0.0, 6.31, -5.905], [2.087, 6.262, -4.428], [-2.087, 2.087, -4.428], [-2.087, 6.262, -4.428], [-2.087, 10.436, -4.428], [-6.262, 6.262, -4.428], [2.087, 8.349, -2.952], [-2.087, 4.174, -2.952], [-2.087, 8.349, -2.952], [-6.262, 4.174, -2.952], [2.087, 4.174, -2.952], [-4.174, 8.349, -1.476], [0.0, 0.0, -1.476], [0.0, 4.174, -1.476], [0.0, 8.349, -1.476], [-4.174, 4.174, -1.476], [-4.174, 10.436, 0.0], [0.0, 2.087, 0.0], [0.0, 6.262, 0.0], [-4.174, 2.087, 0.0], [-4.174, 6.262, 0.0], [-2.087, 6.262, 1.476], [-2.087, 10.436, 1.476], [-6.262, 6.262, 1.476], [2.087, 6.262, 1.476], [-2.087, 2.087, 1.476], [-2.087, 8.349, 2.952], [-6.262, 4.174, 2.952], [2.087, 4.174, 2.952], [2.087, 8.349, 2.952], [-2.087, 4.174, 2.952], [0.0, 4.174, 4.428], [0.0, 8.349, 4.428], [-4.174, 4.174, 4.428], [-4.174, 8.349, 4.428], [0.0, 0.0, 4.428], [0.021, 6.265, 5.893], [-4.137, 2.092, 5.912], [-4.199, 6.26, 5.891], [-4.126, 10.445, 5.91], [-0.042, 2.093, 5.919], [-6.298, 6.28, 7.366], [2.124, 6.309, 7.363], [-2.098, 2.095, 7.473], [-2.094, 6.25, 7.327], [-2.023, 10.452, 7.403], [-6.188, 8.378, 8.812], [-2.054, 8.323, 8.832], [-6.234, 4.206, 8.884], [-2.146, 4.242, 8.917], [2.058, 8.339, 8.94], [0.045, 4.605, 10.194], [-4.134, 12.179, 10.327], [-4.1, 8.387, 10.396], [-0.086, 7.873, 10.42], [-4.231, 4.849, 10.4], [-1.996, 2.345, 11.94], [1.054, 6.079, 12.327], [-4.316, 10.414, 12.3], [-4.677, 6.531, 12.462], [-1.82, 9.272, 12.443], [-1.667, 6.541, 12.531], [0.742, 3.355, 12.576], [-6.128, 3.618, 12.652], [0.909, 8.87, 12.719], [-0.454, 0.925, 12.864], [-3.077, 4.166, 12.94], [-5.579, 8.636, 13.033], [-0.861, 4.694, 13.622], [-4.413, 2.352, 13.577], [2.506, 7.403, 13.689], [-6.585, 5.62, 13.628], [-3.082, 7.844, 13.735], [-0.299, 7.642, 15.717], [-2.885, 11.013, 15.66], [-1.193, 1.844, 15.69], [-3.711, 5.172, 15.69], [-6.134, 8.509, 15.713], [-0.684, 4.723, 15.892], [-4.138, 2.199, 15.863], [2.6, 7.202, 15.968], [-6.602, 5.609, 15.921], [-3.177, 8.077, 15.976], [-1.564, 9.362, 17.881], [-4.504, 9.737, 17.874], [0.076, 0.178, 17.857], [1.344, 8.947, 17.824], [-2.463, 3.512, 17.793], [-5.365, 3.903, 17.833], [-4.942, 6.856, 17.866], [0.489, 3.07, 17.895], [0.914, 5.95, 17.866], [-1.982, 6.394, 17.841], [-3.2, 8.103, 19.822], [-2.863, 11.011, 19.821], [2.526, 7.248, 19.819], [-1.182, 1.844, 19.827], [-4.032, 2.221, 19.814], [-3.673, 5.179, 19.804], [-6.587, 5.576, 19.866], [2.162, 4.345, 19.855], [-0.794, 4.77, 19.829], [-0.322, 7.657, 19.838], [-1.567, 9.338, 21.812], [-4.52, 9.771, 21.816], [-0.025, 0.131, 21.745], [1.299, 8.907, 21.876], [-2.408, 3.502, 21.828], [-5.287, 3.84, 21.701], [-4.847, 6.916, 21.749], [0.463, 3.158, 21.77], [0.912, 5.995, 21.889], [-1.997, 6.386, 21.853]]}}], "notes_on_the_results": {"notes": ["in cells 1 and 2 the two interfaces together are rich in the semiconductor's anions, as the search could choose among a face's endings and add atoms; a real contact with fewer to draw on could have another barrier", "in 1 of its 2 cells the two crystals have mixed, so the interface isn't abrupt: the barrier there is that of the mixed layer found, and not of the contact's own crystal and face, and the interface energy includes the heat of that reaction, as far as this thin cell and short search let it go", "the search could add or remove atoms at the chemical potentials given, as if from a reservoir, and the interface energy includes what that gained; had the two crystals been their only source, with pure elements left over, the same cells would give −0.43 J/m², or less if those elements reacted in turn"]}, "run_times": ["structure search with the learned potential PET-MAD, 3 runs (124 to 159 atoms): 480 to 939 s each on 16 vCPUs (AMD EPYC, Intel Xeon).", "r²SCAN relaxation in our DFT code, 2 runs (126 to 159 atoms): 181 to 339 s each on 16 vCPUs (AMD EPYC).", "r²SCAN single point in our DFT code (126 atoms): 630 s on 16 vCPUs (AMD EPYC).", "r²SCAN single point in our DFT code (159 atoms): 181 s on 60 vCPUs (Intel Xeon)."]}